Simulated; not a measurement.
{"formula": "Ca3Pt8Au", "space_group": "R3m", "property": "plasma frequency and Fermi velocity", "method": {"name": "r²SCAN", "program": "The DFT code and BoltzTraP2 26.3.1", "known_error": "In our tests on 28 metals, its plasma frequencies missed the measured ones by 13% in the median and were mostly too high, most of all in the magnets Fe and FeSn, at 1.7 and 2.6 times the measured."}, "notes": ["BoltzTraP2 interpolated the bands from 663 irreducible k-points. The sums over the Fermi surface are at 300 K, without spin–orbit coupling. The plasma frequency is Drude's, unscreened. All electrons are taken to have one mean free path λ, which isn't calculated. Correlations that make electrons heavier are left out."], "values": {"plasma_frequency_eV": 4.17, "rms_fermi_velocity_1e5_m_per_s": 4.34, "resistivity_times_mean_free_path_1e-16_ohm_m2": 14.1, "lowest_plasma_frequency_eV": 4.02, "highest_plasma_frequency_eV": 4.24, "resistivity_times_mean_free_path_along_best_axis_1e-16_ohm_m2": 14.0, "resistivity_times_mean_free_path_along_worst_axis_1e-16_ohm_m2": 14.2}, "structure": {"cell": {"a": 5.362, "c": 26.346}, "sites": [["Ca", "3a", 0, 0, 0], ["Ca", "3a", 0, 0, 0.1297], ["Ca", "3a", 0, 0, 0.5122], ["Pt", "3a", 0, 0, 0.3172], ["Pt", "3a", 0, 0, 0.8175], ["Pt", "9b", 0.1673, 0.8327, 0.4006], ["Pt", "9b", 0.1667, 0.8333, 0.9009], ["Au", "3a", 0, 0, 0.6327]], "relaxed_in": "r²SCAN", "starting_structure": "a calculated one from the Alexandria database"}, "ground_state": {"method": "r²SCAN", "program": "dft", "energy_above_hull_meV_per_atom": 3, "magnetic_order": "none"}, "notes_on_the_results": {"notes": ["The plasma frequency is 4.24 eV in the ab plane and 4.02 along c, with a root mean square of 4.17. On their own k-mesh, these sums have 0.64 states per eV and atom at the Fermi level.", "The resistivity times λ is 14.2 × 10⁻¹⁶ Ω m² in the ab plane and 14.0 along c, with a harmonic mean of 14.1."]}, "run_times": {"this_property": ["r²SCAN single point with band energies (12 atoms, 242 k-points, bands at 48 k-points): 36 s on 4 vCPUs (AMD EPYC).", "r²SCAN single point with band energies, 6 runs (12 atoms, 242 k-points): from 18 s (bands at 98 k-points) to 68 s (bands at 663 k-points) on 16 vCPUs (AMD EPYC), summing to 4.1 min.", "BoltzTraP2, band interpolation and Boltzmann transport, 4 runs (12 atoms, 7 bands): from 7 s (48 irreducible k-points) to 10 s (663 irreducible k-points) on 4 vCPUs (AMD EPYC), summing to 32 s.", "Together these used 70 vCPU-minutes."]}}